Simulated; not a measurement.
{"formula": "Fe7CoN2", "space_group": "Fm-3m", "property": "magnetic ground state among collinear orders", "method": {"name": "r²SCAN", "program": "dft", "known_error": "On metals of V to Ni other than oxides and halides in our tests, it told rightly whether a magnet has a net moment or is an antiferromagnet in 82 of 96, made strong magnets' net moments 14% too large on average, and gave moments to 13 of 22 that have no magnetic order. Its competing phases and elements may have used any of our builds. Put on one zero, their energies agreed within 0.13 meV per atom in nine of ten, but about one magnetic run in fifty ended in another state."}, "notes": ["The moments are spins alone, and a site's is that within a sphere whose radius is about 0.4 of its atom's shortest bond.", "A label such as Fe1 counts that element's sites, in the structure's order.", "Moments that are too large can reverse the polarisation's sign, as they do in iron.", "In our tests r²SCAN made most magnetic metals' net moments too large, a few by over half. A weak moment can be several times too large, and even a large one may not be real."], "caution": "Some of these results are doubtful; see the notes after them.", "structure": {"cell": {"a": 7.565}, "sites": [["Fe", "4a", 0, 0, 0], ["Fe", "24d", 0, 0.25, 0.25], ["Co", "4b", 0.5, 0.5, 0.5], ["N", "8c", 0.25, 0.25, 0.25]], "relaxed_in": "r²SCAN", "starting_structure": "a calculated one, made by putting other elements into a structure from the Materials Project or the Crystallography Open Database and relaxing it with the learned potential PET-OMat"}, "values": {"magnetic_order": "ferromagnetic", "kind_of_order_is_decided_in_this_method": true, "net_moment_μB_per_formula_unit": 20.91, "magnetisation_T": 2.25, "site_moments_μB": {"Fe1": 3.11, "Fe2": 2.54, "Co": 2.06, "N": 0.06}, "spin_polarisation_at_fermi_level_percent": -75, "list_of_orders": [{"order": "parallel spins", "energy_meV_per_magnetic_atom": 0}, {"order": "Co opposed to Fe (spins opposed in none of the Fe1–Fe2 pairs at 2.67 Å, all of the Co–Fe2 pairs at 2.67 Å and none of the bridged Fe2–Fe2 pairs at 3.78 Å) (1.6 μB on Co)", "energy_meV_per_magnetic_atom": 79}, {"order": "spins opposed in 1/3 of the Fe1–Fe2 pairs at 2.67 Å, 1/3 of the Co–Fe2 pairs at 2.67 Å and none of the bridged Fe2–Fe2 pairs at 3.78 Å", "energy_meV_per_magnetic_atom": 116}, {"order": "spins opposed in half of the Fe1–Fe2 pairs at 2.67 Å, half of the Co–Fe2 pairs at 2.67 Å and all of the bridged Fe2–Fe2 pairs at 3.78 Å", "energy_meV_per_magnetic_atom": 181}]}, "ground_state": {"method": "r²SCAN", "program": "dft", "energy_above_hull_meV_per_atom": 74}, "notes_on_the_results": {"notes": ["By their coarse meshes of k-points, the list's energies can be several meV off.", "The polarisation is averaged over about 0.1 eV, and is negative since it favours the minority spin.", "The pairs that N bridges at over 140° are Fe–N–Fe at 3.78 Å (180°).", "This is the lowest state found from 11 collinear starts. The list's distances and energies, per Fe or Co atom, are from rougher runs with fewer k-points, on the structure relaxed from parallel spins. With the two compared states relaxed and with the full k-points, the best other state (spins opposed in 1/4 of the Fe1–Fe2 pairs at 2.67 Å, 1/4 of Co–Fe2 at 2.67 Å and half of bridged Fe2–Fe2 at 3.78 Å) lies 79 meV per Fe or Co atom higher. The list leaves out further states, from +124 up.", "The best other state, which lay at +124 meV per Fe or Co atom in the rougher runs, has relaxed into a structure that differs from the ground state's by a strain of up to 4.5% and shifts of up to 0.22 Å. A start with parallel spins that is relaxed from there reaches no clearly lower form."]}}